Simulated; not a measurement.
{"formula": "KMgBO3", "space_group": "P2_13", "property": "large polarons", "method": {"name": "r²SCAN, by Fröhlich's model and Feynman's solution of it, from the band masses, the Born charges and the vibrations at Γ", "program": "dft", "known_error": "In our tests on six simple semiconductors and halides, the electrons' coupling lay within 20% of the value that follows from measurements in five (listed by Devreese, arXiv:cond-mat/0004497) and was half of it in CuCl (whose measured phonon we took from memory), and holes, edges of d or f bands and compounds of Pb, Bi or Po weren't tested."}, "notes": ["Masses are in electron masses, at the polar phonons' energy from each band edge, and α is the Fröhlich coupling. The model leaves out short-range forces, which can trap a carrier whatever its α.", "Here k is in the reciprocal vectors of the cell that is given.", "The remaining notes are on the crystal's structure and ground state.", "The gap in r²SCAN is typically 20 to 30% too narrow, by our tests."], "values": {"electron_frohlich_coupling": 3.07, "electron_polaron_binding_meV": 175, "electron_polaron_mass_m_e": 1.0, "hole_frohlich_coupling": 12.2, "hole_polaron_binding_meV": null, "hole_polaron_mass_m_e": null, "mean_longitudinal_polar_phonon_meV": 55}, "structure": {"cell": {"a": 6.813}, "sites": [["K", "4a", 0.1152, 0.1152, 0.1152], ["Mg", "4a", 0.3939, 0.3939, 0.3939], ["B", "4a", 0.8444, 0.8444, 0.8444], ["O", "12b", 0.0047, 0.3345, 0.7891]], "relaxed_in": "r²SCAN", "starting_structure": "a measured one from the Crystallography Open Database"}, "ground_state": {"method": "r²SCAN", "program": "dft", "energy_above_hull_meV_per_atom": 1, "magnetic_order": "none"}, "notes_on_the_results": {"notes": ["ε∞ is 2.37 and ε₀ is 5.88, and 1/ε∞ − 1/ε₀, as a mean over directions, is 0.251. The longitudinal polar modes that screen most lie between 21 and 173 meV. One mean stands for them only roughly.", "Electrons, at Γ: the conductivity mass is 0.54, and α uses ⟨√m⟩² = 0.54. Summed over the polar modes, α is 3.07, and with a mean phonon of 55 meV the length √(ħ/2mω) is 11.4 Å. The polaron is bound by 175 meV, and its mass is 1.0.", "Holes, at a point near k = (0.25, 0.25, 0): the conductivity mass is 7.1, and α uses ⟨√m⟩² = 8.6. Summed over the polar modes, α is 12.23, and with a mean phonon of 55 meV the length √(ħ/2mω) is 2.9 Å. The polaron is bound by 1020 meV, and its mass is 3000. With the band's anisotropy, the coupling adds to the polaron's mass, to first order, as α = 15.20 would in a round band. By direction and band, the masses run from about 1.9 to 29 or more, so one mass stands for them only roughly. The polaron's binding and mass count as no value, since so strongly coupled a carrier may well trap itself and hop, which a large polaron's model doesn't describe.", "Each band within 0.12 eV of an edge is calculated out to 0.4 Å⁻¹ from it, and interpolated smoothly between the calculated directions. The conductivity mass is from the carriers' mean squared speed in those bands, by Boltzmann's weights. Their kT is set to two fifths of the phonons' energy, so that a parabolic band's current would be carried at that energy.", "For the coupling and the range of masses, a band is taken as a parabola in each direction, which understates α and the polaron's mass where it flattens further out. Where it doesn't reach the phonons' energy, the parabola is fitted where it comes nearest to that, and is rough. In the coupling, a split-off band counts by its Boltzmann factor at 300 K, or is left out if it's over 0.04 eV away and flat in some direction. A polaron's mass is the conductivity mass times the factor that Feynman's whole solution gives for the ellipsoid that best fits its band."]}, "run_times": {"this_property": ["r²SCAN DFPT Γ-point phonons, permittivity and Born charges with their ground state (24 atoms, 32 k-points, further k-points of its own for the field's response): 35 s on 16 vCPUs (AMD EPYC).", "r²SCAN single point with band energies, 2 runs (24 atoms, 32 k-points): 13 s (bands at 56 k-points) and 28 s (bands at 196 k-points) on 16 vCPUs (AMD EPYC).", "Together these used 20 vCPU-minutes."]}}